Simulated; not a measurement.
{"formula": "La2Pt3Al4Sn", "space_group": "P-4m2", "property": "plasma frequency and Fermi velocity", "method": {"name": "r²SCAN", "program": "The DFT code and BoltzTraP2 26.3.1", "known_error": "In our tests on 28 metals, its plasma frequencies missed the measured ones by 13% in the median and were mostly too high, most of all in the magnets Fe and FeSn, at 1.7 and 2.6 times the measured."}, "notes": ["BoltzTraP2 interpolated the bands from 1650 irreducible k-points. The sums over the Fermi surface are at 300 K, without spin–orbit coupling. The plasma frequency is Drude's, unscreened. All electrons are taken to have one mean free path λ, which isn't calculated. Correlations that make electrons heavier are left out."], "values": {"plasma_frequency_eV": 3.96, "rms_fermi_velocity_1e5_m_per_s": 4.73, "resistivity_times_mean_free_path_1e-16_ohm_m2": 16.2, "lowest_plasma_frequency_eV": 2.09, "highest_plasma_frequency_eV": 4.62, "resistivity_times_mean_free_path_along_best_axis_1e-16_ohm_m2": 12.2, "resistivity_times_mean_free_path_along_worst_axis_1e-16_ohm_m2": 48.4}, "structure": {"cell": {"a": 4.377, "c": 10.642}, "sites": [["La", "2g", 0, 0.5, 0.2572], ["Pt", "1a", 0, 0, 0], ["Pt", "2g", 0, 0.5, 0.6228], ["Al", "1c", 0.5, 0.5, 0.5], ["Al", "1d", 0, 0, 0.5], ["Al", "2g", 0, 0.5, 0.8531], ["Sn", "1b", 0.5, 0.5, 0]], "relaxed_in": "r²SCAN", "starting_structure": "a calculated one from the Alexandria database"}, "ground_state": {"method": "r²SCAN", "program": "dft", "energy_above_hull_meV_per_atom": 71, "magnetic_order": "none"}, "notes_on_the_results": {"notes": ["The plasma frequency is 4.62 eV in the ab plane and 2.09 along c, with a root mean square of 3.96. On their own k-mesh, these sums have 0.55 states per eV and atom at the Fermi level.", "The resistivity times λ is 12.2 × 10⁻¹⁶ Ω m² in the ab plane and 48.4 along c, with a harmonic mean of 16.2."]}, "run_times": {"this_property": ["r²SCAN single point with band energies (10 atoms, 256 k-points, bands at 50 k-points): 25 s on 4 vCPUs (AMD EPYC).", "r²SCAN single point with band energies, 9 runs (10 atoms, 256 k-points): from 10 s (bands at 105 k-points) to 33 s (bands at 825 k-points) on 16 vCPUs (AMD EPYC), summing to 3.3 min.", "BoltzTraP2, band interpolation and Boltzmann transport, 5 runs (10 atoms, 7 bands): from 4 s (50 irreducible k-points) to 27 s (1,650 irreducible k-points) on 4 vCPUs (AMD EPYC), summing to 48 s.", "Together these used 58 vCPU-minutes."]}}